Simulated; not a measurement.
{"formula": "CaAl4", "space_group": "I4/mmm", "property": "vacancy", "of": {"defect": "Ca vacancy", "charge": 0}, "method": {"name": "r²SCAN supercell, relaxed in a fixed cell", "program": "dft", "known_error": "In 25 pure metals the vacancy's energy was 0.3 eV from the measured one on average and up to 1.1 eV off; no alloy or metallic compound was checked, and of magnetic compounds only two oxides, whose O vacancies were 0.3 and 0.9 eV too high."}, "notes": ["It is in a supercell of 50 atoms that repeats every 9.7 Å.", "Its cell was run without spin, so no moment was looked for.", "In the compound the chemical potential of Ca is at most its element's, and wherever it is lower, the vacancy costs less by as much."], "values": {"formation_energy_with_its_atom_put_in_its_element_eV": 2.28, "the_same_with_no_atom_moved_eV": 2.33, "element_as": "fcc Ca (space group Fm-3m)", "change_of_net_moment_muB": null}, "structure": {"cell": {"a": 4.335, "c": 11.195}, "sites": [["Ca", "2a", 0, 0, 0], ["Al", "4d", 0, 0.5, 0.25], ["Al", "4e", 0, 0, 0.3862]], "relaxed_in": "r²SCAN", "starting_structure": "a calculated one from the Materials Project"}, "ground_state": {"method": "r²SCAN", "program": "dft", "energy_above_hull_meV_per_atom": 0, "magnetic_order": "none"}, "notes_on_the_results": {"notes": ["Relaxing moves the nearest atoms: 16 Al by 0.02 Å inwards on average.", "A learned potential (PET-OMat) gave DFT its first guess, and found no other low minimum by pushing the atoms around this vacancy."]}, "run_times": {"this_property": ["The learned potential PET-OMat, relaxations of a supercell with a vacancy (49 atoms, 1 defect position): 26 s on 16 vCPUs (Intel Xeon).", "r²SCAN relaxation in a fixed cell, 2 runs (18 k-points): 15 s (50 atoms, 4 steps) and 19 s (49 atoms, 5 steps) on 16 vCPUs (AMD EPYC).", "r²SCAN single point, 4 runs: from 12 s (5 atoms, 1,440 k-points) to 1.8 min (50 atoms, 144 k-points) on 16 vCPUs, summing to 3.3 min.", "r²SCAN single point (5 atoms, 180 k-points): 8 s on 4 vCPUs (AMD EPYC).", "Together these used 69 vCPU-minutes.", "Its runs, timed or not, include those on the perfect crystal, but not any shared ones behind its element's energy."]}}